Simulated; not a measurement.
{"series": "Capture at the levels of Hg_Sn in rutile SnO₂", "what_changes": "the charge", "about": "These values are gathered from the members' own records, and the series may have further members that aren't given here. A pair of members is compared in the methods that have both. The methods disagree on it if two put it in opposite orders, each by more than any stated margin, and it's otherwise too close to tell if one is within that margin. Signs are counted likewise. A percentage is null where the mean size is within the margin. Agreement between methods doesn't show that they're right.", "quantities": [{"quantity": "the level above the valence band, in eV", "methods_and_checks": ["DFT, in supercells of 120 to 224 sites, with the screened hybrid HSE06, r²SCAN with 1/ε∞ of exact exchange (DD-r²SCAN), the middle-range hybrid HISS and plain r²SCAN. Each has its own band edges and its own curves, along the line between the two charges' minima. A small v is a vacancy. HSE06's levels passed their lab check, missing 55 measured ones, mostly in Si, Ge and GaN, by 0.13 eV on average (10% of the gap), while HISS's and r²SCAN's failed it. HSE06's differences within a host missed by 0.14 eV, nearly their own mean size, its only three in oxides were about 0.4 eV too shallow, and no gate oxide or silicon nitride was checked."], "members": [{"member": "(+1/0)", "note": "It's outside the gap in r²SCAN.", "HSE06": 0.57, "DD-r²SCAN": 0.94, "HISS": 0.95, "r²SCAN": -0.01}, {"member": "(0/-1)", "HSE06": 1.58, "DD-r²SCAN": 2.07, "r²SCAN": 0.96}, {"member": "(-1/-2)", "HSE06": 2.16, "DD-r²SCAN": 2.63, "HISS": 2.6, "r²SCAN": 1.58}]}, {"quantity": "the mean of the two charges' relaxation energies, in eV", "methods_and_checks": ["DFT, in supercells of 120 to 224 sites, with the screened hybrid HSE06, r²SCAN with 1/ε∞ of exact exchange (DD-r²SCAN), the middle-range hybrid HISS and plain r²SCAN. Each has its own band edges and its own curves, along the line between the two charges' minima. A small v is a vacancy. These missed their lab check: 20 in HSE06, mostly in GaN, were too large by 0.17 eV on average (53% of their mean), as an offset and not a factor, though changes within a host were good to 28%."], "members": [{"member": "(+1/0)", "note": "r²SCAN's rests on an extended curve.", "HSE06": 0.86, "DD-r²SCAN": 0.92, "HISS": 1.02, "r²SCAN": 0.7}, {"member": "(0/-1)", "HSE06": 0.77, "HISS": 0.87, "r²SCAN": 0.67}, {"member": "(-1/-2)", "HSE06": 0.8, "DD-r²SCAN": 0.85, "HISS": 0.94, "r²SCAN": 0.68}]}, {"quantity": "the classical barrier to capturing an electron, in eV, where the level is in the gap and the curves give one under 2.5", "methods_and_checks": ["DFT, in supercells of 120 to 224 sites, with the screened hybrid HSE06, r²SCAN with 1/ε∞ of exact exchange (DD-r²SCAN), the middle-range hybrid HISS and plain r²SCAN. Each has its own band edges and its own curves, along the line between the two charges' minima. A small v is a vacancy. These missed their lab check: half of 16 in HSE06 were 0.12 to 2.3 eV where the measured activation energy is under 0.09, so a high one doesn't show that the real capture is slow."], "members": [{"member": "(+1/0)"}, {"member": "(0/-1)", "note": "HSE06's, DD-r²SCAN's, HISS's and r²SCAN's rest on an extended curve.", "HSE06": 0.09, "r²SCAN": 0.01}, {"member": "(-1/-2)", "HSE06": 0.01, "DD-r²SCAN": 0.05, "HISS": 0.05, "r²SCAN": 0.09}]}, {"quantity": "the classical barrier to capturing a hole, in eV, where the level is in the gap and the curves give one under 2.5", "methods_and_checks": ["DFT, in supercells of 120 to 224 sites, with the screened hybrid HSE06, r²SCAN with 1/ε∞ of exact exchange (DD-r²SCAN), the middle-range hybrid HISS and plain r²SCAN. Each has its own band edges and its own curves, along the line between the two charges' minima. A small v is a vacancy. These missed their lab check: half of 16 in HSE06 were 0.12 to 2.3 eV where the measured activation energy is under 0.09, so a high one doesn't show that the real capture is slow."], "members": [{"member": "(+1/0)", "note": "DD-r²SCAN's rests on an extended curve.", "HSE06": 0.02, "DD-r²SCAN": 0.01, "HISS": 0.0}, {"member": "(0/-1)", "r²SCAN": 0.04}, {"member": "(-1/-2)", "note": "HSE06's, DD-r²SCAN's, HISS's and r²SCAN's rest on an extended curve."}]}]}